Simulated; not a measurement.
{"formula": "TiNiIrZn", "space_group": "F-43m", "property": "orbital make-up of the electronic states", "method": {"name": "r²SCAN, with Löwdin's projections of the states", "program": "our DFT code", "known_error": "In our tests on 61 crystals, our DFT code and VASP agreed within 0.05 eV on a centre and 1 point on a share nine times in ten, but another choice of orbitals often changes a share by 10 to 60% of itself, and typically moves a centre by 0.1 eV, or by 0.3 for an early metal's d and 0.7 for a metal's p."}, "notes": ["Our DFT code projects the states on free atoms' orbitals, made orthogonal by Löwdin's method, and our own script averages over energy, so counts and shares are approximate.", "A shell's centre is the mean energy of the middle 80% of its filled states, over all its element's atoms, and its marks are the means around their 10% and 90% points. Its count includes its share of the bonds, so a formally empty shell has one too.", "In our tests against measurement (in arXiv:1505.05245 and arXiv:2007.11150), r²SCAN put the d states of Zn and Cd 1.6 to 3.2 eV too high.", "Energies are from the Fermi level, and states are counted down to −12 eV, or −17 for Ti 3d and Zn 3d. A shell may have gaps between its marks, so its centre is a mean and needn't be a level. Weight in a distant band can pull a mark far out, and the centre too.", "Densities of states are of both spins, and are converged to about 5%, except beside narrow peaks and in dips. Those at the Fermi level are averaged over about 0.1 eV, so beside a steep edge they take in its tail.", "The rest of the states lies in shells that aren't named, such as most elements' outer s, or in no orbital, as between the atoms. Most metals' empty p shells aren't projected on, so their neighbours' counts and shares take in part of that weight.", "These states are calculated without spin–orbit coupling, which would split Ir 5d."], "caution": "The crystal's structure or ground state is in some doubt; see the notes after the results.", "structure": {"cell": {"a": 5.981}, "sites": [["Ti", "4a", 0, 0, 0], ["Ni", "4c", 0.25, 0.25, 0.25], ["Ir", "4d", 0.75, 0.75, 0.75], ["Zn", "4b", 0.5, 0.5, 0.5]], "relaxed_in": "r²SCAN", "starting_structure": "a calculated one from the Alexandria database"}, "values": {"filled_shells": {"Ti 3d": {"electrons_per_atom": 2.9, "centre_eV": -2.83, "lower_mark_eV": -5.5, "upper_mark_eV": -0.6}, "Ni 3d": {"electrons_per_atom": 8.9, "centre_eV": -2.25, "lower_mark_eV": -3.7, "upper_mark_eV": -1.2}, "Ir 5d": {"electrons_per_atom": 8.2, "centre_eV": -3.38, "lower_mark_eV": -5.6, "upper_mark_eV": -1.7}, "Zn 3d": {"electrons_per_atom": 9.9, "centre_eV": -7.43, "lower_mark_eV": -7.6, "upper_mark_eV": -6.6}}, "states_at_the_fermi_level_per_eV_per_atom": 0.66, "mean_states_per_eV_per_atom_in_ranges_from_the_fermi_level": {"−1.5 to 0 eV": 0.52, "−0.3 to 0 eV": 0.58, "0 to 0.3 eV": 0.65, "0 to 1.5 eV": 0.59}, "shares_at_the_fermi_level_percent": {"Ni 3d": 35, "Ti 3d": 30, "Ir 5d": 17, "the rest": 18}, "states_at_the_fermi_level_per_eV_per_atom_of_its_element": {"Ti 3d": 0.78, "Ni 3d": 0.92, "Ir 5d": 0.45, "Zn 3d": 0.013}}, "ground_state": {"method": "r²SCAN", "program": "our DFT code", "energy_above_hull_meV_per_atom": 26, "magnetic_order": "ferromagnetic", "kind_of_order_is_decided_in_this_method": false}, "notes_on_the_results": {"notes": ["Within 1.5 eV of the Fermi level the density of states, per eV and atom and averaged over about 0.1 eV, is highest (1.34) at the lower end of that range. Within 1.5 eV of the Fermi level it is lowest (0.058) at +1.10 eV.", "The remaining notes are on the crystal's structure and ground state.", "Another structure of this formula, one from Alexandria in space group I-4m2, lies 26 meV per atom below the crystal.", "The magnetic order is undecided, since the lowest states are too close to rank with confidence. DFT often gives a metal weak moments that the real one lacks, so this one's may not be real."]}, "run_times": {"this_property": ["Our DFT code, r²SCAN single point with density of states, 2 runs (4 atoms, 19×19×19 k-mesh for the density of states, spin-polarised): 55 s (10×10×10 k-mesh) and 80 s (16×16×16 k-mesh) on 4 vCPUs (AMD EPYC)."]}}